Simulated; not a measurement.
{"formula": "Cd3(C4O4)2(OH)2", "space_group": "C2/m", "property": "Bader charges", "method": {"name": "r²SCAN+rVV10, with Bader's analysis of the density", "program": "our DFT code", "known_error": "In our tests on over 100 crystals, our DFT code's and VASP's mean charges of an element differed by 0.01 e in the median, and by about 0.3 e at most, in perchlorates, where our DFT code's match a calculation with all the electrons."}, "notes": ["Sites are numbered by element in the order of the structure's list, and are given only where an element's atoms differ by 0.05 e or more.", "A Bader charge is not an oxidation state: in a salt it's usually smaller, and in an alloy it also counts how the atoms share the space.", "Our own script averages the atoms' charges, and gives any maximum of the density on a bond between two like atoms of a non-metal or metalloid to those atoms.", "The remaining notes are on the crystal's structure and ground state.", "The gap of an oxide of Zn, Cd, In or tetravalent Sn in r²SCAN+rVV10 is often half the real one."], "structure": {"cell": {"a": 13.026, "b": 7.18, "c": 12.684, "beta": 116.44}, "sites": [["Cd", "4e", 0.25, 0.25, 0], ["Cd", "4f", 0.25, 0.25, 0.5], ["Cd", "4i", 0.2092, 0, 0.2152], ["H", "4i", 0.0796, 0, 0.9678], ["H", "4i", 0.3658, 0, 0.4417], ["C", "4i", 0.3723, 0, 0.7353], ["C", "4i", 0.4748, 0, 0.1145], ["C", "8j", 0.0099, 0.103, 0.6363], ["C", "8j", 0.0537, 0.3562, 0.1848], ["C", "8j", 0.1243, 0.1013, 0.7355], ["O", "4i", 0.161, 0, 0.021], ["O", "4i", 0.2829, 0, 0.4078], ["O", "4i", 0.2844, 0, 0.6374], ["O", "4i", 0.3768, 0, 0.0277], ["O", "8j", 0.0544, 0.1837, 0.1756], ["O", "8j", 0.0579, 0.2297, 0.4189], ["O", "8j", 0.1914, 0.2272, 0.7989]], "relaxed_in": "r²SCAN+rVV10", "starting_structure": "a measured one from the Crystallography Open Database"}, "values": {"mean_charges_e": {"Cd": 1.41, "H": 0.6, "C": 0.89, "O": -1.25}, "charges_of_unlike_sites_e": {"C1": 0.85, "C2": 0.82, "C3": 0.93, "C4": 0.92, "C5": 0.85, "O1": -1.23, "O2": -1.2, "O3": -1.26, "O4": -1.25, "O5": -1.26, "O6": -1.25, "O7": -1.28}, "mean_basin_volumes_Å3": {"Cd": 15.0, "H": 2.9, "C": 7.3, "O": 15.5}}, "ground_state": {"method": "r²SCAN+rVV10", "program": "our DFT code", "energy_above_hull_meV_per_atom": 313, "magnetic_order": "none"}, "run_times": {"this_property": ["Our DFT code, r²SCAN+rVV10 single point with Bader charges (46 atoms, 81 k-points): 35 s on 16 vCPUs (AMD EPYC)."]}}